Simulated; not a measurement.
{"formula": "Sr2FeSbO6", "space_group": "Fm-3m", "property": "refractive index and optical absorption", "method": {"name": "r²SCAN+U by independent particles, moved to HSE06's gap, without excitons, local fields, phonons or spin–orbit coupling", "program": "dft", "known_error": "We have no test on magnets, and in our tests on 54 other crystals with direct gaps over 1.2 eV, it missed the refractive index measured below the gap by 3% on average."}, "notes": ["In a magnet one shift for all transitions is crude, and those within an ion's own shell, which colour many such crystals, are missing. Its magnetic order, with its orbitals, has less symmetry than the given structure, and so adds to any difference between polarisations. Domains, or warmth, would average that part out. If p, d or f levels of Sb form a band edge, spin–orbit coupling mixes them, which can brighten a weak or forbidden transition, though not one that parity forbids, and can shrink the spread between polarisations.", "The onsets share the error of HSE06's gap. In our tests on 44 magnetic insulators of 3d metals, HSE06 missed the measured gap, mostly an edge of absorption, by 0.7 eV on average, and was usually too wide.", "The remaining notes are on the crystal's structure and ground state.", "In our tests on oxides, the gap in r²SCAN with a U missed measured ones by 0.5 eV on average, and was about as often too wide as too narrow.", "r²SCAN+U can choose the wrong magnetic order, or give one to a crystal that really has none."], "caution": "Some of these results are doubtful; see the notes after them.", "structure": {"cell": {"a": 7.939}, "sites": [["Sr", "8c", 0.25, 0.25, 0.25], ["Fe", "4a", 0, 0, 0], ["Sb", "4b", 0.5, 0.5, 0.5], ["O", "24e", 0.2519, 0, 0]], "relaxed_in": "r²SCAN+U (U = 2.5 eV on Fe)", "starting_structure": "a calculated one from the Open Quantum Materials Database"}, "values": {"refractive_index_at_long_wavelengths": 2.01, "electronic_permittivity": 4.05, "refractive_index_at_589_nm": 2.07, "abbe_number": 22, "onset_of_direct_absorption_at_1_per_μm_eV": 3.9, "onset_above_band_gap_eV": 0.44, "onset_of_direct_absorption_at_10_per_μm_eV": 4.17, "direct_absorption_at_589_nm_per_μm": 0, "efficiency_of_an_ideal_solar_cell_0.5_μm_thick_by_direct_absorption_percent": 0.2}, "ground_state": {"method": "r²SCAN+U", "program": "dft", "energy_above_hull_meV_per_atom": 8, "magnetic_order": "antiferromagnetic"}, "notes_on_the_results": {"notes": ["Every transition is moved up by 0.99 eV, which makes the least direct gap 3.46 eV, as in HSE06. That is also its band gap.", "The transition across r²SCAN+U's least direct gap is forbidden or nearly so: its Kane energy 2|p|²/m is under 0.01 eV. The first transition at that point whose mean Kane energy is 1 eV or more lies 1.62 eV higher.", "Direct absorption that is under 1 per μm, but can still matter in a thick piece, begins at the least direct gap of 3.46 eV.", "Some polarisation reaches 1 per μm at 3.84 eV, and at 4.05 eV all of them do, a spread of 0.21 eV.", "Up to 10 eV, the mean ε₂, smoothed by 0.1 eV, has peaks of 3.1 at 4.5 eV, 3.8 at 5.2 eV, 2.2 at 7.2 eV and 5.4 at 9.5 eV.", "The order of its spins splits polarisations that the given structure makes alike, so the spread of the onsets is unsure, and the birefringence may owe something to that order.", "The remaining notes are on the crystal's structure and ground state.", "The crystal lies 8 meV per atom above another structure of this formula, one from Alexandria in space group P2_1/c."]}, "run_times": {"this_property": ["HSE06 single point with band energies (20 atoms, 32 k-points, bands at 1 k-point, spin-polarised): 28 s on 16 vCPUs (AMD EPYC).", "r²SCAN+U single point with independent-particle optics (20 atoms, 150 k-points, 75-point k-mesh for the optics, 173 bands, k·p interpolation between the k-points, spin-polarised): 41 s on 16 vCPUs (AMD EPYC).", "r²SCAN+U single point with independent-particle optics (20 atoms, 150 k-points, 1 k-point for the optics, 58 empty bands, spin-polarised): 23 s on 16 vCPUs (AMD EPYC).", "Together these used 25 vCPU-minutes."]}}